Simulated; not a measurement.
{"formula": "KClO4", "space_group": "F-43m", "property": "effective masses", "method": {"name": "r²SCAN without spin–orbit coupling or phonons, as the bare bands' conductivity masses, averaged over each edge's carriers at 300 K", "program": "The DFT code and BoltzTraP2 26.3.1", "known_error": "We have no test on bands as narrow as its holes', whose masses depend strongly on the functional, and whose real carriers often hop as small polarons, while in our tests the electrons' masses of 12 semiconductors were 8% off HSE06's."}, "notes": ["The distance to the next band is the least at one k-point, among the states within 0.1 eV of the edge.", "The remaining notes are on the crystal's structure and ground state.", "A real form can lie above another if it is made at high pressure or temperature. DFT can also misrank two forms, as r²SCAN puts rutile above anatase, and hcp Co above bcc.", "The gap in r²SCAN is typically 20 to 30% too narrow, by our tests."], "structure": {"cell": {"a": 7.459}, "sites": [["K", "4a", 0, 0, 0], ["Cl", "4b", 0.5, 0.5, 0.5], ["O", "16e", 0.3877, 0.3877, 0.3877]], "relaxed_in": "r²SCAN", "starting_structure": "a calculated one from the Materials Project"}, "values": {"electron_mass_mₑ": 0.63, "electron_density_of_states_mass_mₑ": 0.62, "effective_density_of_conduction_states_at_300_K_per_cm3": 1.2e+19, "conduction_bottom_at": "Γ", "distance_to_the_next_conduction_band_eV": 1.65, "hole_mass_mₑ": 3.7, "hole_density_of_states_mass_mₑ": 17, "effective_density_of_valence_states_at_300_K_per_cm3": 1.7e+21, "valence_top_at": "L", "distance_to_the_next_valence_band_eV": 0.0}, "ground_state": {"method": "r²SCAN", "program": "dft", "energy_above_hull_meV_per_atom": 86, "magnetic_order": "none"}, "notes_on_the_results": {"notes": ["The valence band comes within 0.02 eV of its top at Γ too.", "The remaining notes are on the crystal's structure and ground state.", "Another structure of this formula, a measured one (COD 9011079) in space group Pnma, lies 58 meV per atom below the crystal."]}, "run_times": {"this_property": ["r²SCAN single point with band energies, 6 runs (6 atoms, 5×5×5 k-mesh): from 5 s (bands at 29 k-points) to 19 s (bands at 320 k-points) on 4 vCPUs (Intel Xeon), summing to 62 s.", "BoltzTraP2, band interpolation and Boltzmann transport (6 atoms, 4 bands, 170 irreducible k-points): 5 s on 4 vCPUs (AMD EPYC).", "Together these used 4.5 vCPU-minutes."]}}